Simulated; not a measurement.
{"material": "amorphous SiO₂/largely crystalline HfO₂ with an oxide layer of Cs, at 3.6×10¹⁴ cations/cm²", "family": "thinner and thicker dipole layers between amorphous silica and largely crystalline hafnia", "design": {"dopant": "Cs", "codopant": null, "share": 50, "cations": 4}, "added_cations_1e14_per_cm2": {"Cs": 3.63}, "method": "Learned potentials made this structure. NEP89 quenched the two films, and PET-MAD relaxed them, and then, with every mass set to 25 u, melted the middle of the stack at 5000 K, held it at 3200 K for 4.5 ps, cooled it to 1400 K in 9 ps and then to 100 K, and relaxed it. r²SCAN at 500 eV (PAW, Γ point, dipole correction) then relaxed it for up to 12 steps, towards 0.12 eV/Å. Atoms tagged 0 stayed where the potentials put them, and those tagged 2 moved as one body. The undoped stacks' and crystalline oxides' values were calculated beforehand in the DFT code, with the same PAW files. A threshold shift is the vacuum step of a blank, which is the same stack with a layer of HfO₂, less this stack's. The blank's layer has as many cations as this one. What HSE06 adds to the blank is taken from a blank with eight. No cell was tested for whether bonds still join the silica to the hafnia.", "check_against_measurements": "At this dose the method failed its check. With La, Al and Y, mean shifts from the blank were 0.165 V off, where predicting no shift gives 0.166, though the three came out in the measured order. From the stack with no layer, which wasn't the check's zero, they were 0.05 V off. The measured values were interpolated or scaled from other doses, and the other elements and quantities are unchecked at this one. No measured shift was compared for Cs.", "limits": "There is no silicon channel, gate metal or fixed charge, and the layer was put at the interface by hand. The potentials have no explicit long-range electrostatics. PET-MAD's energies favour large dipoles more than r²SCAN's do, so it probably exaggerates differences between layers. The slab's free faces can set its gap. The melt's height is fixed by an assumed volume for each oxide, which the added thickness mostly repeats.", "note": "This is one small glass. Its step scatters from glass to glass by 0.6 to 1.2 V, depending on the layer, so only the mean of many is a prediction. A state's shares are as the DFT code divides it among the atoms, and another division would give other shares.", "zero_of_the_shifts": "The blank only adds HfO₂ to HfO₂, which should shift nothing, yet its vacuum step lies 0.21 ± 0.05 V from that of the stack with no layer, for an unknown cause. So the zero of these shifts is unsure by about that much, and those from the blank were mostly more negative than the measured ones.", "threshold_shift_of_all_cells_V": {"mean": -1.535, "standard_error": 0.116, "cells": 126, "mean_from_the_stack_with_no_layer": -1.317}, "r2SCAN": {"vacuum_step_hafnia_less_silica_eV": 0.358, "slab_gap_eV": 3.373, "highest_filled_state_shares": {"O": 0.95, "Si": 0.02, "Hf": 0.02, "Cs": 0.01}, "lowest_empty_state_shares": {"O": 0.61, "Si": 0.14, "Hf": 0.07, "Cs": 0.18}, "threshold_shift_V": -1.755, "largest_force_left_eV_per_angstrom": 0.092, "dopants": {"Cs": {"effective_coordination_number": 4.62, "oxygen_bond_angstrom": 3.0, "share_of_its_oxygens_on_Si": 0.62, "share_of_its_oxygens_on_Hf": 0.52}}, "Si_O_Si_bridges": 46, "oxygens_on_one_Si": 4, "O_O_bonds": 0}, "structure_from_the_learned_potentials": {"cell_angstrom": [10.5, 10.5, 29.0], "elements": "O Si Si Si O O O Si O O O Si Si O Si O Si Si Si O Si O O Si O O O Si Si O O O O O Si O O Si O O Si O O O O Si O O Si O O O O Si O Si O O O Si Si O O Si O O O O O O O O O O O O O O O Hf O O O Hf O O O Hf O O Hf O Hf O O O O Hf O O O Hf O O Hf O O Hf Hf Hf O O O Hf O Hf O O O O O Hf Hf Hf Hf O O O Hf Hf O O Hf O O O Hf Hf Hf O Hf O O O Cs O O Cs Cs Cs", "tags": "001111000001101110010001101001100011101001111100110101001111100011011110122121111112121212212111211222211221211221212212121221111222122211212221111111", "positions_angstrom": [[3.377, 3.662, 6.166], [4.443, 4.417, 7.15], [7.369, 6.84, 9.19], [3.774, 1.112, 12.509], [7.271, 6.819, 10.879], [1.441, 6.359, 12.323], [4.053, 10.207, 8.615], [3.452, 9.07, 7.612], [10.32, 10.194, 5.98], [0.429, 7.787, 7.263], [9.6, 4.135, 7.478], [3.491, 8.842, 12.182], [4.814, 10.363, 10.022], [0.727, 4.237, 5.522], [4.86, 3.833, 12.938], [4.214, 1.059, 10.954], [0.788, 7.695, 11.626], [1.226, 7.245, 8.611], [0.24, 4.218, 8.596], [3.477, 4.758, 13.173], [5.361, 7.169, 7.094], [0.87, 9.965, 8.435], [9.397, 2.346, 5.489], [8.404, 8.035, 11.003], [0.84, 1.197, 10.266], [4.699, 8.564, 6.708], [8.284, 1.77, 11.175], [9.644, 3.925, 5.891], [10.428, 0.563, 9.11], [1.842, 8.883, 12.094], [9.055, 10.432, 9.604], [4.219, 6.012, 7.027], [7.773, 5.666, 8.122], [6.551, 6.678, 6.102], [1.373, 2.242, 11.365], [4.983, 3.806, 11.3], [10.002, 3.692, 9.935], [0.819, 9.331, 6.935], [4.575, 2.25, 13.344], [2.749, 7.837, 8.45], [1.814, 3.294, 6.369], [8.609, 7.928, 9.352], [2.208, 1.486, 12.55], [3.904, 10.102, 13.163], [5.963, 4.403, 13.947], [3.039, 6.009, 12.227], [6.019, 4.172, 6.757], [0.948, 5.666, 8.708], [7.852, 0.323, 10.59], [6.385, 0.235, 9.87], [9.992, 1.498, 7.856], [9.707, 7.809, 12.004], [1.41, 1.772, 5.959], [3.749, 4.141, 10.245], [2.364, 9.515, 6.484], [7.235, 5.285, 6.612], [3.812, 7.357, 12.774], [2.412, 3.298, 10.677], [0.768, 7.773, 10.049], [9.194, 3.235, 11.334], [6.112, 4.755, 15.608], [4.112, 3.984, 8.675], [5.928, 7.349, 8.622], [10.37, 1.303, 6.275], [8.368, 4.241, 12.145], [0.087, 2.779, 12.177], [1.483, 3.366, 7.967], [7.826, 9.476, 11.568], [4.4, 9.014, 10.861], [7.717, 4.902, 15.934], [3.393, 5.691, 10.676], [8.346, 4.826, 5.496], [6.813, 1.603, 17.957], [3.272, 5.284, 21.694], [10.271, 0.033, 21.69], [8.607, 1.39, 19.868], [6.771, 7.811, 21.503], [3.193, 1.412, 17.842], [2.938, 4.166, 17.768], [3.318, 8.04, 19.344], [5.04, 6.696, 19.59], [1.427, 3.909, 19.763], [5.039, 9.209, 19.572], [10.272, 3.81, 23.079], [3.255, 9.468, 17.76], [8.52, 2.516, 23.451], [6.652, 4.792, 18.347], [1.522, 1.146, 21.973], [1.483, 1.36, 19.839], [5.021, 7.768, 23.459], [3.272, 3.808, 23.076], [8.552, 3.903, 19.463], [5.023, 1.146, 21.973], [10.254, 9.49, 17.798], [1.476, 6.672, 19.908], [5.239, 3.681, 16.433], [3.27, 2.557, 21.49], [8.507, 0.2, 18.286], [4.962, 1.406, 19.842], [1.525, 4.956, 23.51], [3.272, 0.03, 21.687], [8.522, 6.402, 21.99], [1.521, 2.516, 23.444], [5.305, 6.12, 16.04], [1.392, 5.385, 18.362], [8.522, 10.213, 23.507], [10.272, 5.286, 21.698], [6.842, 8.006, 19.248], [10.271, 9.066, 23.086], [1.488, 0.101, 18.284], [7.527, 7.176, 17.617], [5.022, 2.515, 23.445], [10.264, 2.561, 21.492], [8.512, 5.441, 17.922], [5.022, 4.955, 23.509], [10.213, 8.028, 19.351], [10.263, 7.813, 21.504], [8.519, 7.77, 23.465], [3.045, 6.671, 17.854], [6.77, 2.559, 21.491], [10.338, 4.204, 17.698], [8.521, 1.149, 21.976], [6.682, 3.025, 19.386], [5.024, 6.398, 21.987], [6.773, 3.808, 23.078], [1.519, 9.145, 19.637], [6.754, 9.646, 17.749], [8.573, 6.638, 19.839], [5.027, 0.207, 18.255], [3.272, 9.064, 23.082], [6.774, 5.284, 21.695], [1.523, 10.211, 23.504], [10.219, 2.81, 19.322], [5.021, 10.211, 23.505], [1.519, 7.77, 23.457], [8.524, 4.957, 23.511], [4.696, 5.269, 17.89], [3.157, 2.78, 19.361], [6.772, 9.064, 23.085], [4.795, 3.894, 19.529], [1.522, 6.399, 21.987], [6.773, 0.031, 21.69], [3.269, 7.809, 21.502], [8.496, 9.217, 19.647], [2.205, 7.885, 15.469], [10.383, 6.722, 17.805], [10.275, 1.439, 17.792], [8.546, 2.54, 14.614], [7.417, 7.846, 14.856], [2.196, 2.849, 15.415]]}, "structure_after_r2SCAN": {"cell_angstrom": [10.5, 10.5, 29.0], "elements": "O Si Si Si O O O Si O O O Si Si O Si O Si Si Si O Si O O Si O O O Si Si O O O O O Si O O Si O O Si O O O O Si O O Si O O O O Si O Si O O O Si Si O O Si O O O O O O O O O O O O O O O Hf O O O Hf O O O Hf O O Hf O Hf O O O O Hf O O O Hf O O Hf O O Hf Hf Hf O O O Hf O Hf O O O O O Hf Hf Hf Hf O O O Hf Hf O O Hf O O O Hf Hf Hf O Hf O O O Cs O O Cs Cs Cs", "tags": "001111000001101110010001101001100011101001111100110101001111100011011110122121111112121212212111211222211221211221212212121221111222122211212221111111", "positions_angstrom": [[3.377, 3.662, 6.166], [4.443, 4.417, 7.15], [7.364, 6.84, 9.196], [3.72, 1.077, 12.502], [7.258, 6.827, 10.874], [1.321, 6.393, 12.272], [4.053, 10.207, 8.615], [3.452, 9.07, 7.612], [10.32, 10.194, 5.98], [0.429, 7.787, 7.263], [9.6, 4.135, 7.478], [3.474, 8.81, 12.143], [4.813, 10.361, 10.023], [0.727, 4.237, 5.522], [4.637, 3.832, 12.928], [4.188, 1.038, 10.954], [0.731, 7.75, 11.584], [1.226, 7.245, 8.611], [0.24, 4.218, 8.596], [3.198, 4.677, 13.065], [5.361, 7.169, 7.094], [0.87, 9.965, 8.435], [9.397, 2.346, 5.489], [8.348, 8.08, 10.995], [0.823, 1.183, 10.268], [4.699, 8.564, 6.708], [8.259, 1.805, 11.152], [9.644, 3.925, 5.891], [10.428, 0.563, 9.11], [1.833, 8.904, 12.011], [9.045, 10.451, 9.607], [4.219, 6.012, 7.027], [7.773, 5.666, 8.122], [6.551, 6.678, 6.102], [1.331, 2.238, 11.365], [4.882, 3.82, 11.304], [9.991, 3.684, 9.918], [0.819, 9.331, 6.935], [4.479, 2.238, 13.332], [2.749, 7.837, 8.45], [1.814, 3.294, 6.369], [8.562, 7.969, 9.338], [2.152, 1.439, 12.525], [3.881, 10.063, 13.14], [5.6, 4.545, 13.965], [2.899, 5.993, 12.173], [6.019, 4.172, 6.757], [0.948, 5.666, 8.708], [7.828, 0.361, 10.573], [6.369, 0.27, 9.834], [9.992, 1.498, 7.856], [9.666, 7.906, 11.969], [1.41, 1.772, 5.959], [3.678, 4.142, 10.228], [2.364, 9.515, 6.484], [7.235, 5.285, 6.612], [3.736, 7.308, 12.713], [2.356, 3.268, 10.63], [0.709, 7.794, 10.009], [9.169, 3.256, 11.328], [5.368, 4.898, 15.623], [4.112, 3.984, 8.675], [5.928, 7.349, 8.622], [10.37, 1.303, 6.275], [8.344, 4.306, 12.084], [0.052, 2.794, 12.169], [1.483, 3.366, 7.967], [7.752, 9.514, 11.543], [4.427, 8.996, 10.85], [6.937, 5.078, 16.045], [3.273, 5.689, 10.62], [8.346, 4.826, 5.496], [5.814, 1.682, 17.959], [2.281, 5.374, 21.684], [9.28, 0.123, 21.681], [7.6, 1.504, 19.851], [5.78, 7.902, 21.494], [2.228, 1.484, 17.824], [2.0, 4.244, 17.711], [2.325, 8.112, 19.336], [4.06, 6.773, 19.559], [0.473, 4.01, 19.735], [4.032, 9.301, 19.593], [9.281, 3.9, 23.07], [2.272, 9.534, 17.748], [7.529, 2.607, 23.441], [5.699, 4.826, 18.325], [0.53, 1.237, 21.964], [0.492, 1.456, 19.806], [4.029, 7.859, 23.45], [2.281, 3.899, 23.067], [7.596, 4.001, 19.509], [4.032, 1.236, 21.964], [9.252, 9.566, 17.792], [0.523, 6.765, 19.877], [4.401, 3.797, 16.284], [2.279, 2.648, 21.48], [7.508, 0.292, 18.29], [3.971, 1.509, 19.836], [0.534, 5.047, 23.501], [2.28, 0.121, 21.678], [7.53, 6.492, 21.981], [0.53, 2.606, 23.435], [4.466, 6.232, 15.967], [0.443, 5.469, 18.334], [7.531, 10.303, 23.498], [9.281, 5.376, 21.688], [5.84, 8.118, 19.28], [9.279, 9.156, 23.076], [0.491, 0.173, 18.267], [6.496, 7.237, 17.682], [4.03, 2.605, 23.436], [9.273, 2.652, 21.483], [7.58, 5.538, 18.028], [4.031, 5.046, 23.5], [9.229, 8.129, 19.356], [9.271, 7.903, 21.495], [7.528, 7.86, 23.456], [2.109, 6.746, 17.82], [5.779, 2.65, 21.481], [9.378, 4.277, 17.702], [7.53, 1.24, 21.966], [5.725, 3.091, 19.395], [4.032, 6.488, 21.978], [5.782, 3.899, 23.069], [0.532, 9.244, 19.623], [5.753, 9.722, 17.741], [7.595, 6.748, 19.856], [4.041, 0.286, 18.277], [2.28, 9.155, 23.073], [5.782, 5.375, 21.686], [0.532, 10.302, 23.495], [9.253, 2.895, 19.317], [4.029, 10.302, 23.496], [0.528, 7.86, 23.448], [7.532, 5.048, 23.502], [3.775, 5.349, 17.868], [2.184, 2.865, 19.344], [5.78, 9.154, 23.076], [3.822, 3.984, 19.481], [0.53, 6.489, 21.978], [5.781, 0.122, 21.681], [2.278, 7.9, 21.493], [7.509, 9.323, 19.644], [2.004, 7.962, 15.351], [9.394, 6.802, 17.832], [9.267, 1.517, 17.785], [8.328, 3.035, 14.79], [6.694, 8.078, 15.106], [1.844, 2.877, 15.306]]}, "run_times": ["melt and quench of 2 cells with the learned potential PET-MAD, 64 runs (150 atoms): 2,106 to 4,467 s each on 4 vCPUs (AMD EPYC, Intel Xeon).", "r²SCAN relaxation, 127 runs (150 atoms): 109 to 1,030 s each on 16 vCPUs (AMD EPYC, Intel Xeon).", "HSE06 single point, 4 runs (150 atoms): 405 to 669 s each on 16 vCPUs (AMD EPYC, Intel Xeon)."]}